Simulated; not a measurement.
{"formula": "LaPtSn2", "space_group": "Immm", "property": "Bader charges", "method": {"name": "r²SCAN, with Bader's analysis of the density", "program": "our DFT code", "known_error": "In our tests on over 100 crystals, our DFT code's and VASP's mean charges of an element differed by 0.01 e in the median, and by about 0.3 e at most, in perchlorates, where our DFT code's match a calculation with all the electrons."}, "notes": ["Sites are numbered by element in the order of the structure's list, and are given only where an element's atoms differ by 0.05 e or more.", "A Bader charge is not an oxidation state: in a salt it's usually smaller, and in an alloy it also counts how the atoms share the space.", "Our own script averages the atoms' charges, and gives any maximum of the density on a bond between two like atoms of a non-metal or metalloid to those atoms.", "Electrons between the atoms, as in an electride, count as an atom's unless the density has a maximum there.", "The values leave out spin–orbit coupling."], "values": {"mean_charges_e": {"La": 1.52, "Pt": -1.46, "Sn": -0.03}, "charges_of_unlike_sites_e": {"La1": 1.58, "La2": 1.45, "Sn1": -0.06, "Sn2": -0.48, "Sn3": 0.2}, "mean_basin_volumes_Å3": {"La": 23.5, "Pt": 26.1, "Sn": 25.1}}, "structure": {"cell": {"a": 4.705, "b": 9.524, "c": 17.806}, "sites": [["La", "4g", 0, 0.2395, 0], ["La", "4i", 0, 0, 0.2045], ["Pt", "8l", 0, 0.2517, 0.3504], ["Sn", "4i", 0, 0, 0.4199], ["Sn", "4j", 0.5, 0, 0.0779], ["Sn", "8l", 0, 0.3427, 0.1979]], "relaxed_in": "r²SCAN", "starting_structure": "a calculated one from the Alexandria database"}, "ground_state": {"method": "r²SCAN", "program": "our DFT code", "energy_above_hull_meV_per_atom": 0, "magnetic_order": "none"}, "run_times": {"this_property": ["Our DFT code, r²SCAN single point with Bader charges (16 atoms, 288 k-points): 28 s on 16 vCPUs (AMD EPYC)."]}}